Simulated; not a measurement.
{"formula": "K3Li2IO6", "space_group": "C2/m", "property": "effective masses", "method": {"name": "r²SCAN without spin–orbit coupling or phonons, as the bare bands' conductivity masses, averaged over each edge's carriers at 300 K", "program": "The DFT code and BoltzTraP2 26.3.1", "known_error": "We have no test on bands as narrow as its holes', whose masses depend strongly on the functional, and whose real carriers often hop as small polarons, while in our tests the electrons' masses of 12 semiconductors were 8% off HSE06's."}, "notes": ["A carrier's mass is the harmonic mean over directions.", "The distance to the next band is the least at one k-point, among the states within 0.1 eV of the edge.", "Coordinates of k are in the reciprocal axes of the conventional cell.", "The remaining notes are on the crystal's structure and ground state.", "The gap in r²SCAN is typically 20 to 30% too narrow, by our tests."], "structure": {"cell": {"a": 6.253, "b": 11.517, "c": 5.273, "beta": 103.14}, "sites": [["K", "2a", 0, 0, 0], ["K", "4h", 0, 0.1787, 0.5], ["Li", "4g", 0, 0.3984, 0], ["I", "2d", 0, 0.5, 0.5], ["O", "4i", 0.3018, 0, 0.725], ["O", "8j", 0.1597, 0.3829, 0.7171]], "relaxed_in": "r²SCAN", "starting_structure": "a calculated one, made by putting other elements into a structure from the Materials Project or the Crystallography Open Database and relaxing it with the learned potential PET-OMat"}, "values": {"electron_mass_mₑ": 0.57, "electron_masses_by_direction_mₑ": {"at 8° from the normal to the ab plane": 0.53, "along b": 0.55, "at 8° from a": 0.67}, "electron_density_of_states_mass_mₑ": 0.57, "effective_density_of_conduction_states_at_300_K_per_cm3": 1.1e+19, "conduction_bottom_at": "Γ", "distance_to_the_next_conduction_band_eV": 3.11, "hole_mass_mₑ": 6.8, "hole_masses_by_direction_mₑ": {"at 11° from [101]": 3.0, "along [10−1]": 13, "along b": 37}, "hole_density_of_states_mass_mₑ": 9.4, "effective_density_of_valence_states_at_300_K_per_cm3": 7.2e+20, "valence_top_at": "zone-boundary point k = (0, 1, 0.5)", "distance_to_the_next_valence_band_eV": 0.16}, "ground_state": {"method": "r²SCAN", "program": "dft", "energy_above_hull_meV_per_atom": 22, "magnetic_order": "none"}, "run_times": {"this_property": ["r²SCAN single point with band energies (12 atoms, 48 k-points, bands at 84 k-points): 21 s on 4 vCPUs (Intel Xeon).", "r²SCAN single point with band energies, 4 runs (12 atoms, 48 k-points): from 6 s (bands at 172 k-points) to 35 s (bands at 320 k-points) on 16 vCPUs, summing to 61 s.", "BoltzTraP2, band interpolation and Boltzmann transport (12 atoms, 4 bands, 510 irreducible k-points): 7 s on 4 vCPUs (AMD EPYC).", "Together these used 18 vCPU-minutes."]}}